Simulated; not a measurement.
{"formula": "Cu(O2)F3", "space_group": "P2/m", "property": "a calculation that gave no result", "of": {"calculation": "a fit to the energies of spin orders", "settings": {"transition": "Néel"}}, "method": {"name": "a fit to the energies of spin orders, for the crystal as relaxed in r²SCAN+rVV10", "program": "The DFT code for the ground state"}, "notes": ["The remaining notes are on the crystal's structure and ground state.", "Without a U, the gap in r²SCAN+rVV10 of a compound with moments on an open d shell can be several times too narrow.", "r²SCAN+rVV10 can choose the wrong magnetic order, or give one to a crystal that really has none."], "structure": {"cell": {"a": 3.765, "b": 2.898, "c": 6.65, "beta": 96.1}, "sites": [["Cu", "1a", 0, 0, 0], ["O", "2m", 0.3454, 0, 0.5116], ["F", "1d", 0.5, 0, 0], ["F", "2n", 0.0374, 0.5, 0.1875]], "relaxed_in": "r²SCAN+rVV10", "starting_structure": "a calculated one from the Alexandria database"}, "ground_state": {"method": "r²SCAN+rVV10", "program": "dft", "energy_above_hull_meV_per_atom": 26, "magnetic_order": "antiferromagnetic"}, "notes_on_the_results": {"notes": ["It stopped with an error.", "The remaining notes are on the crystal's structure and ground state.", "The crystal's relaxation began in space group P-1 with 6 atoms in the primitive cell, and ended within 0.03 Å of the higher symmetry of space group P2/m."]}, "run_times": {"this_calculation": ["r²SCAN+rVV10 single point, 26 runs (spin-polarised): from 5 s (12 atoms, 120 k-points) to 24 s (24 atoms, 72 k-points) on 16 vCPUs (AMD EPYC), summing to 4.6 min.", "UppASD, classical Heisenberg Monte Carlo temperature scan with the model's ground state, unfinished (2 spins and 2 couplings per cell, supercells of some thousands of spins): 7 s on 16 vCPUs (AMD EPYC).", "Together these used 75 vCPU-minutes."]}}